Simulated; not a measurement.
{"property": "formation energy and charge levels of a defect in a 2D semiconductor or insulator", "host": "monolayer WSi₂N₄ (MoSi₂N₄ type (α₁))", "formula": "WSi2N4", "defect": "P on an outer site of N", "symbol": "P_N", "series": ["Atoms on an outer site of N, in monolayer WSi₂N₄, with what is put in changing", "Monolayers with P on the site of an anion, with the host changing"], "method": "Plane-wave PAW DFT in our DFT code, on a free-standing monolayer that repeats only in its plane, with no symmetry and no vibrations. r²SCAN+rVV10 made 55 rough relaxations in a cell of 112 sites at one k-point, from different sites, remade bonds, random moves and net spins, and from the lowest neutral shapes among 120 relaxations in a learned potential. The search had no starts from the learned potential PET-MAD. In 3,051 other cases its starts gave a neutral form over 0.1 eV (4% of a typical gap) below the other first starts' in 1.0%, and such a form of another defect in 2.4%. That test covered only neutral states. r²SCAN+rVV10 relaxed the lowest few at each charge in the main cell of 252 sites at Γ, and HSE06, which has no dispersion here, relaxed the lowest few of those, and each charge's shape at the next. r²SCAN+rVV10 also tried HSE06's lowest. rev-vdW-DF2 relaxed only r²SCAN+rVV10's lowest, or failing that HSE06's. Each of these three functionals has its own lattice, which is held. Forces were brought under 0.025 eV/Å. The charges from −2 to +2 were tried. The screened hybrid is a single point on HSE06's structure. It is r²SCAN with a share of exact exchange that follows the sheet's calculated screening, from 11% at short range to 100% at long range. Spin–orbit coupling is only in the values that name it, which are single points with any moment along the normal. Each listed charge's lowest state in the main cell was tested by our DFT code's search for lower electronic states. A charged cell is corrected to a lone defect by our own form of the dielectric-slab correction (after Komsa and others, Phys. Rev. X 4, 031044), with r²SCAN+rVV10's static polarisabilities and the far atoms' potentials.", "lab_check_and_known_error": "This kind missed its lab check for levels, sites and ionisation energies, and passed it for the type of doping. The levels were measured by tunnelling in Mo and W dichalcogenides on substrates, while these sheets are free, and are themselves uncertain by 0.1 to 0.35 eV. With spin–orbit shifts added, HSE06's one-electron levels missed 21 measured depths by 0.30 eV on average (14% of the gap, against a mark of 10%), mostly by being shallower, and ordered 87% of clearly different pairs rightly. Its charge transition levels missed 12 by 0.29 eV (15%), the screened hybrid's by 0.27 (14%), and both ordered only 55% rightly. HSE06 had the measured type of doping in 24 of 26 cases, and the site, shape or spin in 10 of 14, some of them measured on thicker crystals, and two hosts' ionisation energies missed by 3% on average. Before doubtful measurements were set aside those were 25 of 29, 10 of 15 and, for three hosts, 6%. No formation energy was checked against a measurement. In r²SCAN+rVV10, and mostly in Mo and W dichalcogenides, a cell about twice as large moved formation energies and levels by 0.02 eV on average (under 1% of the mean energy or gap), though a shallow carrier's can move by 0.2. In that functional VASP repeated 49 formation energies to 0.02 eV on average (0.7% of their mean size), and 99 levels to under 0.01 eV (0.3% of the gap). In 59 cases from across this kind, a search with three times the starts found an HSE06 state that was over 0.1 eV lower (4% of a typical gap) at 10 of 195 charges, by up to 0.85 eV, though at none in a Mo or W dichalcogenide.", "definitions": "A defect counts as named while its guests stay near their sites and no other atom leaves its own by most of a bond. Other defects of the same atoms, such as swaps, weren't searched in full. Charge transition levels are thermodynamic, between the lowest shapes and spins found at each charge, and include the weakly screened energy of charging a sheet in vacuum. Of the band gaps, only the screened hybrid's and G₀W₀'s have that energy too, so a level just beyond another method's edge (a negative depth) can be inside a free sheet's gap. The screened hybrid's depths can be a few tenths of an eV too large, as its gap is mostly wider than G₀W₀'s and lacks spin–orbit coupling. A substrate or a dielectric would narrow the gap, and make donors and acceptors shallower. A carrier spreads over the cell if its mean weight on the outer half of the atoms is over 60% of that on all. A charge that is only such a carrier isn't counted, and a method that doesn't hold a charge has no value for its levels. A defect that is positive at mid-gap acts as a donor, and one that is negative as an acceptor, while a neutral one may still be a deep trap. There two charges are given where a level lies within 0.1 eV, and a neutral defect's spread carrier counts as given up. The screening length is 2π times the in-plane polarisability. One-electron levels are Kohn–Sham eigenvalues above that method's valence band, aligned by the far atoms with no charge correction. They're among the ten bands on either side of the last filled one, less those that spread over the cell. Without spin or spin–orbit coupling each holds two electrons. HSE06's solid reservoirs have r²SCAN+rVV10's cells, which are scaled to its own minimum unless they hold layers, chains or molecules. In a limit that is rich in one of the host's elements, the monolayer sets the other's, and no further compound is considered. A method in which the monolayer is unstable against its elements has no such limits. Heights count from the bent sheet, and nearest atoms are in Å from the defect's middle, with z along the normal. Moments are Hirshfeld's. A small v is a vacancy.", "notes": ["At the charge +2, r²SCAN+rVV10 didn't hold a further hole at the defect.", "At the charge +1, r²SCAN+rVV10 didn't hold a further hole at the defect.", "At the charge -1, HSE06 didn't hold a further electron at the defect.", "In HSE06 the level to the charge -2 lies well inside the conduction band, and isn't listed."], "host_values": {"lattice_constants_Å": {"HSE06": [2.889], "r²SCAN+rVV10": [2.892], "rev-vdW-DF2": [2.907]}, "bonds_in_HSE06_Å": {"Si–N": [1.73, 1.74], "W–N": [2.08]}, "band_gap_eV": {"HSE06": 2.64, "screened hybrid": 3.26, "r²SCAN+rVV10": 2.24, "rev-vdW-DF2": 2.08, "r²SCAN+rVV10 with spin–orbit coupling": 2.23, "G₀W₀ from r²SCAN, on HSE06's structure": 3.07}, "valence_band_from_the_vacuum_eV": {"HSE06": -5.48, "screened hybrid": -5.79, "r²SCAN+rVV10": -5.22, "rev-vdW-DF2": -5.35, "r²SCAN+rVV10 with spin–orbit coupling": -5.22}, "static_screening_length_in_r²SCAN+rVV10_Å": 46.8, "formation_energy_eV_per_formula_unit": {"HSE06": -7.08, "r²SCAN+rVV10": -7.95, "rev-vdW-DF2": -7.24}}, "formation_energy_when_neutral_eV": {"from black P and N₂ gas": {"HSE06": 2.46, "r²SCAN+rVV10": 2.7, "rev-vdW-DF2": 2.45}}, "charge_with_the_Fermi_level_at_mid_gap": {"HSE06": "0", "screened hybrid": "0", "r²SCAN+rVV10": "0", "rev-vdW-DF2": "0"}, "charges_stable_within_the_gap": {"HSE06": [0], "screened hybrid": [0]}, "charge_transition_levels": [], "agreement_of_the_methods": "HSE06, r²SCAN+rVV10 and rev-vdW-DF2 agree on the sign of the formation energy from the elements, and span 0.25 eV, or 9% of the largest. HSE06, screened hybrid, r²SCAN+rVV10 and rev-vdW-DF2 agree on its charge at mid-gap.", "states": [{"charge": 0, "method": "HSE06", "net_spin_μB": 0, "structure": "One P lies 0.81 Å outwards from a site of N, with 3 Si at 2.18 Å.", "Bader_charges_e": ["P -1.80"], "one_electron_levels_in_the_gap_eV": {"HSE06": [], "r²SCAN+rVV10 with spin–orbit coupling": []}, "nearest_atoms": ["P 0.00 0.00 4.31", "Si -1.53 0.89 3.04", "Si 0.00 -1.77 3.04", "Si 1.53 0.89 3.04", "N -1.44 0.83 1.30", "N 0.00 -1.66 1.30", "N 1.44 0.83 1.30", "N 2.96 0.00 3.48", "N 1.48 2.57 3.48", "N -1.49 -2.57 3.48", "N -1.48 2.57 3.48", "N 1.49 -2.57 3.48", "N -2.97 0.00 3.48"]}], "run_times": ["r²SCAN+rVV10 single point in our DFT code (112 atoms): 21 s on 4 vCPUs (AMD EPYC).", "r²SCAN+rVV10 rough relaxations of the search, up to eight in turn, in our DFT code, 13 runs (112 atoms): 37 to 3,459 s each on 4 vCPUs (AMD EPYC 9755).", "relaxations with a learned potential, and not DFT (112 atoms): 4 s on one shared H100.", "r²SCAN+rVV10 single point in our DFT code, 4 runs (252 atoms): 49 to 113 s each on 16 vCPUs (AMD EPYC, AMD EPYC 9755).", "r²SCAN+rVV10 relaxation in our DFT code, 8 runs (252 atoms): 143 to 780 s each on 16 vCPUs (AMD EPYC 9755, Intel Xeon Platinum 8488C).", "HSE06 single point in our DFT code (252 atoms): 15 s on one H200.", "HSE06 relaxation in our DFT code, 9 runs (252 atoms): 14 to 79 s each on one H100.", "r²SCAN+rVV10 relaxation in our DFT code, in which at least one calculation stopped for want of memory (252 atoms): 1,961 s on 16 vCPUs (Intel Xeon 6975P-C).", "r²SCAN+rVV10 relaxation in our DFT code (252 atoms): 95 s on one H100.", "HSE06 search for a lower electronic state in our DFT code, 2 runs (252 atoms): 63 to 78 s each on one H100.", "r²SCAN+rVV10 search for a lower electronic state in our DFT code, 2 runs (252 atoms): 373 to 986 s each on 16 vCPUs (AMD EPYC 9755, Intel Xeon 6975P-C).", "screened hybrid single point in our DFT code (252 atoms): 31 s on one H200.", "screened hybrid single point with a search for a lower electronic state in our DFT code, 2 runs (252 atoms): 63 to 65 s each on one H100.", "rev-vdW-DF2 single point in our DFT code (252 atoms): 57 s on 16 vCPUs (AMD EPYC).", "rev-vdW-DF2 relaxation with a search for a lower electronic state in our DFT code, 2 runs (252 atoms): 203 to 536 s each on 16 vCPUs (AMD EPYC 9755).", "r²SCAN+rVV10 spin–orbit single point in our DFT code (252 atoms): 18 s on one H200.", "r²SCAN+rVV10 spin–orbit single point with a search for a lower electronic state in our DFT code, 2 runs (252 atoms): 29 to 33 s each on one H100."]}